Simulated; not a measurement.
{"formula": "Zr3Au4Ge4", "space_group": "Pm", "property": "electric field gradients and quadrupole couplings", "method": {"name": "r²SCAN", "program": "dft", "known_error": "These runs use's own PAW data, which differ from the ground state's."}, "notes": ["The gradients are for atoms at rest. Vzz is the tensor's principal value of largest size. A coupling is the size of eQVzz/h, for the isotope's tabulated quadrupole moment Q (Stone, IAEA, INDC(NDS)-0833, 2021). A site's number counts its element's sites in the structure's order.", "Spin–orbit coupling is left out, which can move the gradients at and beside Au. In our tests it moved some heavy elements' by next to nothing, and Bi's in Bi₂Se₃ by over half."], "caution": "Some of these results are doubtful; see the notes after them.", "values": {"sites": {"Zr1": {"Vzz_1e21_V_per_m2": 2.14, "asymmetry": 0.5, "isotope": "91Zr", "quadrupole_coupling_size_MHz": 9.12, "highest_NQR_line_MHz": 2.62}, "Zr2": {"Vzz_1e21_V_per_m2": -1.51, "asymmetry": 0.57, "isotope": "91Zr", "quadrupole_coupling_size_MHz": 6.42, "highest_NQR_line_MHz": 1.82}, "Zr3": {"Vzz_1e21_V_per_m2": 5.09, "asymmetry": 0.96, "isotope": "91Zr", "quadrupole_coupling_size_MHz": 21.7, "highest_NQR_line_MHz": 5.77}, "Au1": {"Vzz_1e21_V_per_m2": -15.7, "asymmetry": 0.01, "Vzz_axis": "at 20° to its shortest bond (to Ge)", "isotope": "197Au", "quadrupole_coupling_size_MHz": 208, "highest_NQR_line_MHz": 104}, "Au2": {"Vzz_1e21_V_per_m2": -13.4, "asymmetry": 0.62, "Vzz_axis": "towards a neighbouring Ge", "isotope": "197Au", "quadrupole_coupling_size_MHz": 178, "highest_NQR_line_MHz": 94.4}, "Au3": {"Vzz_1e21_V_per_m2": 11.9, "asymmetry": 0.23, "Vzz_axis": "at 81° to its shortest bond (to Ge)", "isotope": "197Au", "quadrupole_coupling_size_MHz": 158, "highest_NQR_line_MHz": 79.5}, "Au4": {"Vzz_1e21_V_per_m2": 9.0, "asymmetry": 0.4, "Vzz_axis": "at 53° to its shortest bond (to Ge)", "isotope": "197Au", "quadrupole_coupling_size_MHz": 119, "highest_NQR_line_MHz": 61.1}, "Ge1": {"Vzz_1e21_V_per_m2": -3.18, "asymmetry": 0.82, "isotope": "73Ge", "quadrupole_coupling_size_MHz": 15.1, "highest_NQR_line_MHz": 2.37}, "Ge2": {"Vzz_1e21_V_per_m2": -15.7, "asymmetry": 0.7, "isotope": "73Ge", "quadrupole_coupling_size_MHz": 74.3, "highest_NQR_line_MHz": 11.9}, "Ge3": {"Vzz_1e21_V_per_m2": 11.7, "asymmetry": 0.1, "isotope": "73Ge", "quadrupole_coupling_size_MHz": 55.3, "highest_NQR_line_MHz": 9.22}, "Ge4": {"Vzz_1e21_V_per_m2": 8.37, "asymmetry": 0.32, "isotope": "73Ge", "quadrupole_coupling_size_MHz": 39.7, "highest_NQR_line_MHz": 6.56}}}, "structure": {"cell": {"a": 6.666, "b": 4.04, "c": 7.884, "beta": 89.76}, "sites": [["Zr", "1a", 0, 0, 0], ["Zr", "1a", 0.4936, 0, 0.1264], ["Zr", "1b", 0.5619, 0.5, 0.497], ["Au", "1a", 0.3851, 0, 0.7455], ["Au", "1a", 0.8757, 0, 0.3828], ["Au", "1b", 0.1791, 0.5, 0.2615], ["Au", "1b", 0.6753, 0.5, 0.862], ["Ge", "1a", 0.2806, 0, 0.4387], ["Ge", "1a", 0.824, 0, 0.6951], ["Ge", "1b", 0.2693, 0.5, 0.9338], ["Ge", "1b", 0.7753, 0.5, 0.1804]], "relaxed_in": "r²SCAN", "starting_structure": "a calculated one from the Open Quantum Materials Database"}, "ground_state": {"method": "r²SCAN", "program": "dft", "energy_above_hull_meV_per_atom": 75, "magnetic_order": "none"}, "notes_on_the_results": {"notes": ["By Löwdin's projections in the DFT code, Au1's d orbitals hold 9.58 electrons, and dxy + dx²−y² − (dxz + dyz)/2 − dz² is +0.06, with z along the axis of Vzz; Au2's d orbitals hold 9.58 electrons, and dxy + dx²−y² − (dxz + dyz)/2 − dz² is +0.04, with z along the axis of Vzz; Au3's d orbitals hold 9.55 electrons, and dxy + dx²−y² − (dxz + dyz)/2 − dz² is −0.04, with z along the axis of Vzz. These counts move charge from anions to cations, so they compare only between sites with like neighbours, and to about 0.03 electron. A positive imbalance makes Vzz more positive, but uneven p orbitals, which aren't counted, often outweigh it.", "The gradient at Au1, Au2, Au3 and Au4 is less sure than the known error says. Those of linear gold(I) were 11 to 38% too small, and those of square-planar gold(III) up to 1.9 mm/s off, most of all where the measured one is near zero.", "At Zr1, Zr2, Zr3, Ge1, Ge2, Ge3 and Ge4, a coarser mesh of k-points may change the gradient by up to a quarter, or by 0.04 × 10²¹ V/m² where it is small.", "Where the asymmetry is near 1, Vzz's sign and axis say little."]}, "run_times": {"this_property": ["r²SCAN single point with electric field gradients (11 atoms, 864 k-points): 3.4 min on 4 vCPUs (Intel Xeon).", "r²SCAN single point with electric field gradients on a coarser k-mesh as a check (11 atoms, 420 k-points): 2.0 min on 4 vCPUs (Intel Xeon).", "r²SCAN single point (11 atoms, 420 k-points): 45 s on 16 vCPUs (Intel Xeon).", "Together these used 34 vCPU-minutes."]}}